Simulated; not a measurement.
{"formula": "CdS6I2", "space_group": "C2/m", "property": "orbital make-up of the electronic states", "method": {"name": "r²SCAN+rVV10, with Löwdin's projections of the states", "program": "our DFT code", "known_error": "In our tests on 61 crystals, our DFT code and VASP agreed within 0.05 eV on a centre and 1 point on a share nine times in ten, but another choice of orbitals often changes a share by 10 to 60% of itself, and typically moves a centre by 0.1 eV, or by 0.3 for an early metal's d and 0.7 for a metal's p."}, "notes": ["Our DFT code projects the states on free atoms' orbitals, made orthogonal by Löwdin's method, and our own script averages over energy, so counts and shares are approximate.", "A shell's centre is the mean energy of the middle 80% of its filled states, over all its element's atoms, and its marks are the means around their 10% and 90% points. Its count includes its share of the bonds, so a formally empty shell has one too.", "In our tests against measurement (in arXiv:1505.05245 and arXiv:2007.11150), r²SCAN put the d states of Zn and Cd 1.6 to 3.2 eV too high.", "Energies are from the valence-band top, and states are counted down to −17 eV. A shell may have gaps between its marks, so its centre is a mean and needn't be a level. Weight in a distant band can pull a mark far out, and the centre too.", "The shares of the highest filled and the lowest empty state are means over any states that are degenerate with them. Those within 0.3 eV can differ, since a flatter band nearby can outweigh that state.", "The rest of the states lies in shells that aren't named, such as most elements' outer s, or in no orbital, as between the atoms. Most metals' empty p shells aren't projected on, so their neighbours' counts and shares take in part of that weight.", "These states are calculated without spin–orbit coupling, which would split I 5p.", "The remaining notes are on the crystal's structure and ground state.", "The gap in r²SCAN+rVV10 is typically 20 to 30% too narrow, by our tests."], "structure": {"cell": {"a": 8.888, "b": 13.401, "c": 4.209, "beta": 92.87}, "sites": [["Cd", "2a", 0, 0, 0], ["S", "4i", 0.3068, 0, 0.1443], ["S", "8j", 0.1105, 0.3764, 0.091], ["I", "4h", 0, 0.1533, 0.5]], "relaxed_in": "r²SCAN+rVV10", "starting_structure": "a calculated one from the Open Quantum Materials Database"}, "values": {"filled_shells": {"Cd 4d": {"electrons_per_atom": 10.0, "centre_eV": -7.98, "lower_mark_eV": -8.1, "upper_mark_eV": -7.8}, "S 3p": {"electrons_per_atom": 4.0, "centre_eV": null, "lower_mark_eV": null, "upper_mark_eV": -0.7}, "I 5p": {"electrons_per_atom": 5.5, "centre_eV": -1.42, "lower_mark_eV": -3.3, "upper_mark_eV": -0.5}}, "shares_within_0.3_eV_of_the_valence_band_top_percent": {"S 3p": 72, "I 5p": 22, "Cd 4d": 1, "the rest": 6}, "shares_within_0.3_eV_of_the_conduction_band_bottom_percent": {"S 3p": 62, "I 5p": 5, "the rest": 33}, "shares_of_the_highest_filled_state_percent": {"S 3p": 82, "I 5p": 11, "the rest": 7}, "shares_of_the_lowest_empty_state_percent": {"S 3p": 57, "I 5p": 5, "the rest": 37}}, "ground_state": {"method": "r²SCAN+rVV10", "program": "our DFT code", "energy_above_hull_meV_per_atom": 40, "magnetic_order": "none"}, "notes_on_the_results": {"notes": ["Part of S 3p lies far down, among the s bands, which pull its lower mark down to −8.8 eV, and can pull its centre too, which comes out at −3.57 eV, so neither is given as a value.", "The remaining notes are on the crystal's structure and ground state.", "The crystal's relaxation began in space group P-1 with 9 atoms in the primitive cell, and ended within 0.03 Å of the higher symmetry of space group C2/m."]}, "run_times": {"this_property": ["Our DFT code, r²SCAN+rVV10 single point with density of states (9 atoms, 96 k-points, 832-point k-mesh for the density of states): 44 s on 16 vCPUs (Intel Xeon)."]}}